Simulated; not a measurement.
{"formula": "RbK2Bi", "space_group": "P-6m2", "property": "refractive index and optical absorption", "method": {"name": "r²SCAN+rVV10 by independent particles, moved to HSE06's gap, without excitons, local fields, phonons or spin–orbit coupling", "program": "dft", "known_error": "In our test on PbTe, whose gap spin–orbit coupling nearly closes, this method falsely made it a solar cell of 28% efficiency."}, "notes": ["If p, d or f levels of Bi form a band edge, spin–orbit coupling mixes them, which can brighten a weak or forbidden transition, though not one that parity forbids, and can shrink the spread between polarisations.", "The remaining notes are on the crystal's structure and ground state.", "Without spin–orbit coupling, the gap in r²SCAN+rVV10 of a compound of Pb, Bi or Po can be far wider than the real one, as it is in PbTe and Bi₂Te₃.", "With spin–orbit coupling a gap in r²SCAN+rVV10 is usually too narrow, so it needn't be nearer the real one than the gap without."], "caution": "Some of these results are doubtful; see the notes after them.", "values": {"refractive_index_at_long_wavelengths": 2.8, "electronic_permittivity": 7.85, "refractive_index_at_589_nm": 2.58, "refractive_index_at_589_nm_by_polarisation": {"across c": 2.75, "along c": 2.23}, "birefringence_at_long_wavelengths": 0.193, "birefringence_at_589_nm": 0.511, "abbe_number": null, "onset_of_direct_absorption_at_1_per_μm_eV": 0.62, "onset_above_band_gap_eV": 0.2, "onset_of_direct_absorption_at_10_per_μm_eV": 1.74, "direct_absorption_at_589_nm_per_μm": 34, "efficiency_of_an_ideal_solar_cell_0.5_μm_thick_by_direct_absorption_percent": 9.9}, "structure": {"cell": {"a": 6.18, "c": 11.144}, "sites": [["Rb", "2g", 0, 0, 0.3341], ["K", "1c", "1/3", "2/3", 0], ["K", "1d", "1/3", "2/3", 0.5], ["K", "2i", "2/3", "1/3", 0.1673], ["Bi", "1a", 0, 0, 0], ["Bi", "1f", "2/3", "1/3", 0.5]], "relaxed_in": "r²SCAN+rVV10", "starting_structure": "a calculated one from the Open Quantum Materials Database"}, "ground_state": {"method": "r²SCAN+rVV10", "program": "dft", "energy_above_hull_meV_per_atom": 22, "magnetic_order": "none"}, "notes_on_the_results": {"notes": ["Spin–orbit coupling takes much of HSE06's gap, so this spectrum, which lacks it, may be far from the real one.", "Every transition is moved up by 0.11 eV, which makes the least direct gap 0.49 eV, as in HSE06. The band gap in HSE06 is 0.42 eV, and without phonons nothing is absorbed between the two.", "The transition across r²SCAN+rVV10's least direct gap, at Γ, is weak: its Kane energy 2|p|²/m is 0.01 eV, as a mean over polarisations (0.02 across c and 0.00 along c). That is summed over the 2 transitions within about 0.03 eV of the lowest. The first transition at that point whose mean Kane energy is 1 eV or more lies 0.10 eV higher.", "Some polarisation reaches 1 per μm at 0.55 eV, and at 0.65 eV all of them do, a spread of 0.10 eV. By axis, it is first reached at 0.65 eV across c and 0.55 eV along c.", "Up to 7 eV, the mean ε₂, smoothed by 0.1 eV, has peaks of 9.1 at 2.0 eV, 9.8 at 2.9 eV, 7.3 at 3.7 eV and 2.5 at 6.7 eV.", "Light of 589 nm lies above the direct gap, so the index there is the real part of a complex one, which we haven't tested and which can change fast with the wavelength. The mean index doesn't rise from 656 nm to 486, where it is 3.60 and 2.48, so it has no Abbe number.", "Sunlight (AM1.5G) offers 66.8 mA/cm² above the band gap of 0.42 eV, of which a film 500 nm thick on a mirror, with no reflection at its front, absorbs 62.4 by direct transitions. With only the radiative loss of a perfect absorber with that gap, a film's efficiency would be 9.9%.", "Spin–orbit coupling, which is left out, leaves little or no band gap, and may move the onsets too. A solar cell's efficiency could be far from this one.", "The onsets share the error of HSE06's gap. In our tests on 27 semiconductors to which it gave under 1 eV, HSE06 missed the measured gap by 0.2 eV on average.", "The remaining notes are on the crystal's structure and ground state.", "The crystal lies 22 meV per atom above another structure of this formula, one from the Materials Project in space group Fm-3m.", "Spin–orbit coupling takes the ground state's density of states at the Fermi level from 0.00 to 0.25 per eV per atom."]}, "run_times": {"this_property": ["HSE06 single point with band energies (8 atoms, 75 k-points, bands at 6 k-points): 68 s on 16 vCPUs (Intel Xeon).", "r²SCAN+rVV10 single point with independent-particle optics (8 atoms, 144 k-points, 103 bands, k·p interpolation between the k-points): 93 s on 4 vCPUs (Intel Xeon).", "r²SCAN+rVV10 single point with independent-particle optics (8 atoms, 144 k-points, 1 k-point for the optics, 13 empty bands): 58 s on 4 vCPUs (Intel Xeon).", "Together these used 28 vCPU-minutes."]}}